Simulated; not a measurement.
{"formula": "Ta2NiSi", "space_group": "Amm2", "property": "electric field gradients and quadrupole couplings", "method": {"name": "r²SCAN", "program": "our DFT code", "known_error": "In our tests on 74 crystals, 83 quadrupole couplings of various elements lay typically 10% from the measured ones, and within 25% four times in five, though small ones can be far off."}, "notes": ["The gradients are for atoms at rest. Vzz is the tensor's principal value of largest size. A coupling is the size of eQVzz/h, for the isotope's tabulated quadrupole moment Q (Stone, IAEA, INDC(NDS)-0833, 2021). A site's number counts its element's sites in the structure's order.", "Spin–orbit coupling is left out, which can move the gradients at and beside Ta. In our tests it moved some heavy elements' by next to nothing, and Bi's in Bi₂Se₃ by over half.", "The gradient at Ni is less sure than the known error says. In our repeats of gradients over 0.3 × 10²¹ V/m² that passed our other checks, our DFT code's and VASP's sizes differed by over a quarter at 17 of 48 sites of Ni and 12 of 44 of Ir, against 4% of all others."], "caution": "Some of these results are doubtful; see the notes after them.", "structure": {"cell": {"a": 3.585, "b": 3.418, "c": 9.61}, "sites": [["Ta", "2a", 0, 0, 0], ["Ta", "2b", 0.5, 0, 0.3115], ["Ni", "2a", 0, 0, 0.729], ["Si", "2b", 0.5, 0, 0.5878]], "relaxed_in": "r²SCAN", "starting_structure": "a calculated one from the Alexandria database"}, "values": {"sites": {"Ta1": {"Vzz_1e21_V_per_m2": -14.7, "asymmetry": 0.77, "isotope": "181Ta", "quadrupole_coupling_size_MHz": 1127, "highest_NQR_line_MHz": 226}, "Ta2": {"Vzz_1e21_V_per_m2": 7.62, "asymmetry": 0.69, "isotope": "181Ta", "quadrupole_coupling_size_MHz": 584, "highest_NQR_line_MHz": 119}, "Ni": {"Vzz_1e21_V_per_m2": 1.48, "asymmetry": 0.05, "Vzz_axis": "along b", "isotope": "61Ni", "quadrupole_coupling_size_MHz": 5.79, "highest_NQR_line_MHz": 2.9}, "Si": {"Vzz_1e21_V_per_m2": 1.19, "asymmetry": 0.57}}}, "ground_state": {"method": "r²SCAN", "program": "our DFT code", "energy_above_hull_meV_per_atom": 87, "magnetic_order": "none"}, "notes_on_the_results": {"notes": ["By Löwdin's projections, Ni's d orbitals hold 8.77 electrons, and dxy + dx²−y² − (dxz + dyz)/2 − dz² is −0.03, with z along the axis of Vzz. These counts move charge from anions to cations, so they compare only between sites with like neighbours, and to about 0.03 electron. A positive imbalance makes Vzz more positive, but uneven p orbitals, which aren't counted, often outweigh it.", "At Ta1, Ta2 and Si, a coarser mesh of k-points may change the gradient by up to a quarter, or by 0.04 × 10²¹ V/m² where it is small."]}, "run_times": {"this_property": ["Our DFT code, r²SCAN single point with electric field gradients, 2 runs (4 atoms): 26 s (6,912 k-points) and 53 s (16,896 k-points) on 16 vCPUs (Intel Xeon).", "Our DFT code, r²SCAN single point (4 atoms, 3,528 k-points): 69 s on 4 vCPUs (Intel Xeon).", "Together these used 26 vCPU-minutes."]}}